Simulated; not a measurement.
{"formula": "YHf", "space_group": "P-6m2", "property": "orbital make-up of the electronic states", "method": {"name": "r²SCAN, with Löwdin's projections of the states", "program": "our DFT code", "known_error": "In our tests on 61 crystals, our DFT code and VASP agreed within 0.05 eV on a centre and 1 point on a share nine times in ten, but another choice of orbitals often changes a share by 10 to 60% of itself, and typically moves a centre by 0.1 eV, or by 0.3 for an early metal's d and 0.7 for a metal's p."}, "notes": ["Our DFT code projects the states on free atoms' orbitals, made orthogonal by Löwdin's method, and our own script averages over energy, so counts and shares are approximate.", "A shell's centre is the mean energy of the middle 80% of its filled states, over all its element's atoms, and its marks are the means around their 10% and 90% points. Its count includes its share of the bonds, so a formally empty shell has one too.", "Energies are from the Fermi level, and states are counted down to −17 eV. A shell may have gaps between its marks, so its centre is a mean and needn't be a level. Weight in a distant band can pull a mark far out, and the centre too.", "Densities of states are of both spins, and are converged to about 5%, except beside narrow peaks and in dips. Those at the Fermi level are averaged over about 0.1 eV, so beside a steep edge they take in its tail.", "The rest of the states lies in shells that aren't named, such as most elements' outer s, or in no orbital, as between the atoms. Most metals' empty p shells aren't projected on, so their neighbours' counts and shares take in part of that weight.", "The d shell of Y is wide enough to take in part of the neighbours' states, so its weight in the filled states and at the Fermi level can be too high.", "These states are calculated without spin–orbit coupling, which would split Hf 5d."], "values": {"filled_shells": {"Y 4d": {"electrons_per_atom": 2.2, "centre_eV": -1.21, "lower_mark_eV": -2.7, "upper_mark_eV": -0.2}, "Hf 5d": {"electrons_per_atom": 2.9, "centre_eV": -1.05, "lower_mark_eV": -2.4, "upper_mark_eV": -0.2}}, "states_at_the_fermi_level_per_eV_per_atom": 1.33, "mean_states_per_eV_per_atom_in_ranges_from_the_fermi_level": {"−1.5 to 0 eV": 1.29, "−0.3 to 0 eV": 1.24, "0 to 0.3 eV": 0.99, "0 to 1.5 eV": 1.16}, "shares_at_the_fermi_level_percent": {"Hf 5d": 47, "Y 4d": 41, "the rest": 12}, "states_at_the_fermi_level_per_eV_per_atom_of_its_element": {"Y 4d": 1.09, "Hf 5d": 1.25}}, "structure": {"cell": {"a": 3.394, "c": 5.348}, "sites": [["Y", "1a", 0, 0, 0], ["Hf", "1d", "1/3", "2/3", 0.5]], "relaxed_in": "r²SCAN", "starting_structure": "a calculated one from the Open Quantum Materials Database"}, "ground_state": {"method": "r²SCAN", "program": "our DFT code", "energy_above_hull_meV_per_atom": 204, "magnetic_order": "none"}, "notes_on_the_results": {"notes": ["Within 1.5 eV of the Fermi level the density of states, per eV and atom and averaged over about 0.1 eV, is highest (1.85) at −0.45 eV. It stays above half of that from −1.78 to +0.18 eV, which reaches beyond those 1.5 eV. Within 1.5 eV of the Fermi level it is lowest (0.62) at +0.45 eV."]}, "run_times": {"this_property": ["Our DFT code, r²SCAN single point with density of states (2 atoms, 1,008 k-points, 5,808-point k-mesh for the density of states): 27 s on 4 vCPUs (Intel Xeon)."]}}